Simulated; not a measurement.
{"formula": "AgCuZnGeTe4", "space_group": "I-4", "property": "surface energy and work function", "of": {"face": "(0 0 1)", "terminations": ["AgCu, with 2 Te at 1.51 Å beneath it as cut", "2 Te, with ZnGe at 1.54 Å beneath it as cut"]}, "method": {"name": "r²SCAN+rVV10 on a slab", "program": "dft", "known_error": "In our r²SCAN tests, work functions were 0.2 eV too low on average and up to 0.7 (37 faces of 16 crystals), and five elements' mean surface energies within 21% of measurement; compounds' are untested."}, "notes": ["The surface stress is rough: in our test on one face of a metal, it went from 0.8 to 1.9 N/m with the mesh and the thickness.", "The cut breaks 5.4 Ag–Te (2.72 Å) and 5.4 Cu–Te (2.54 Å) bonds per nm², for the two new faces together.", "The slab's two sides differ, so its energy and stress are their means, and any pair of numbers is in the order of the terminations.", "The slab is bare and stoichiometric. A learned potential (PET-OMat) chose its cut and starting positions, from which r²SCAN+rVV10 relaxed it, with its middle held. A reconstruction may have been missed, and no other thickness was tried.", "The values leave out spin–orbit coupling.", "The remaining notes are on the crystal's structure and ground state.", "r²SCAN+rVV10 puts Cu's and Ag's filled d levels too high, so such a compound's gap is typically 0.6 to 1.1 eV too narrow, and can close."], "caution": "Some of these results are doubtful; see the notes after them.", "values": {"mean_surface_energy_J_per_m2": 0.6, "work_function_eV": [4.67, 4.87], "mean_tensile_surface_stress_averaged_over_directions_N_per_m": 0.2, "outer_atoms_move_out_from_slab_middle_A": [{"Ag": -2.22, "Cu": -2.52}, {"Te": {"least": -0.05, "greatest": 0.09}}]}, "structure": {"cell": {"a": 6.098, "c": 12.204}, "sites": [["Ag", "2a", 0, 0, 0], ["Cu", "2b", 0, 0, 0.5], ["Zn", "2c", 0, 0.5, 0.25], ["Ge", "2d", 0, 0.5, 0.75], ["Te", "8g", 0.2345, 0.2393, 0.6236]], "relaxed_in": "r²SCAN+rVV10", "starting_structure": "a calculated one from the Open Quantum Materials Database", "slab": {"atoms": 48, "thickness_A": 18.3, "surface_cell": {"a": 6.1, "b": 12.2, "gamma": 90.0}}}, "ground_state": {"method": "r²SCAN+rVV10", "program": "dft", "energy_above_hull_meV_per_atom": 25, "magnetic_order": "none"}, "notes_on_the_results": {"notes": ["Relaxing forms new Cu–Ge bonds of 2.43 Å, and doubles the face's cell.", "It moves Cu atoms by up to 2.6 Å, so the values are of a face that has rearranged, and may no longer end as it was cut.", "Another cut of this face gives 0.59 J/m², as the mean of its two sides.", "Another cut of this face gives 0.64 J/m², as the mean of its two sides."]}, "run_times": {"this_property": ["The learned potential PET-OMat, first guess at the structure, which DFT may not use (8 atoms): 14 s on 4 vCPUs (AMD EPYC).", "The learned potential PET-OMat, screening and relaxations of candidate slabs, 4 runs (at most 112 atoms): from 52 s (1 face) to 7.0 min (14 faces) on 16 vCPUs (AMD EPYC), summing to 11 min.", "r²SCAN+rVV10 relaxation in a fixed cell, 7 runs (cell with vacuum): from 91 s (24 atoms, 25 k-points, 5 steps) to 7.3 min (48 atoms, 20 k-points, 10 steps) on 16 vCPUs (AMD EPYC), summing to 27 min.", "r²SCAN+rVV10 single point, 12 runs: from 57 s (8 atoms, 1,024 k-points) to 4.3 min (48 atoms, 40 k-points, cell with vacuum) on 16 vCPUs (AMD EPYC), summing to 31 min.", "r²SCAN+rVV10 single point with band energies, 4 runs (cell with vacuum): from 2.9 min (24 atoms, 72 k-points, bands at 20 k-points) to 7.4 min (48 atoms, 45 k-points, bands at 17 k-points) on 16 vCPUs (AMD EPYC), summing to 21 min.", "Together these used 24 vCPU-hours.", "These runs were for 7 cuts of its faces together."]}}